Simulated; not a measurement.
{"formula": "C10H18O4", "space_group": "P-1", "property": "effective masses", "method": {"name": "r²SCAN+rVV10 without spin–orbit coupling or phonons, as the bare bands' conductivity masses, averaged over each edge's carriers at 300 K", "program": "The DFT code and BoltzTraP2 26.3.1"}, "notes": ["A carrier's mass is the harmonic mean over directions.", "The distance to the next band is the least at one k-point, among the states within 0.1 eV of the edge.", "Values are capped at 50 mₑ. A heavier mass is only rough, and the interpolation's noise can make it far too light.", "Coordinates of k are in the reciprocal axes of the conventional cell.", "The remaining notes are on the crystal's structure and ground state.", "In a crystal of molecules, the gap in r²SCAN+rVV10 was typically 35 to 45% narrower than by G₀W₀ in our tests."], "structure": {"cell": {"a": 4.265, "b": 4.506, "c": 13.948, "alpha": 80.44, "beta": 81.41, "gamma": 79.17}, "sites": [["C", "2i", 0.0365, 0.3544, 0.1731], ["C", "2i", 0.0591, 0.8783, 0.7402], ["C", "2i", 0.1038, 0.6014, 0.5158], ["C", "2i", 0.233, 0.2019, 0.0887], ["C", "2i", 0.2635, 0.744, 0.6549], ["H", "2i", 0.1027, 0.0443, 0.0655], ["H", "2i", 0.1535, 0.9726, 0.2862], ["H", "2i", 0.1815, 0.5004, 0.8518], ["H", "2i", 0.1733, 0.5066, 0.1965], ["H", "2i", 0.1989, 0.0279, 0.7638], ["H", "2i", 0.2895, 0.3685, 0.0251], ["H", "2i", 0.3463, 0.9193, 0.5986], ["H", "2i", 0.4604, 0.0693, 0.1103], ["H", "2i", 0.4724, 0.5804, 0.6772], ["O", "2i", 0.0755, 0.5722, 0.6123], ["O", "2i", 0.2649, 0.7603, 0.4582]], "relaxed_in": "r²SCAN+rVV10", "starting_structure": "a measured one from the Crystallography Open Database"}, "values": {"electron_mass_mₑ": 3.9, "electron_masses_by_direction_mₑ": {"at 10° from a": 1.7, "at 13° from the normal to the ac plane": 5.3, "normal to the ab plane": "over 50"}, "electron_density_of_states_mass_mₑ": 4.3, "effective_density_of_conduction_states_at_300_K_per_cm3": 2.2e+20, "conduction_bottom_at": "zone-boundary point k = (0, 0, 0.5)", "distance_to_the_next_conduction_band_eV": 2.38, "hole_mass_mₑ": 7.2, "hole_masses_by_direction_mₑ": {"at 2° from [110]": 2.5, "at 5° from [1−10]": "over 50", "normal to the ab plane": "over 50"}, "hole_density_of_states_mass_mₑ": 14, "effective_density_of_valence_states_at_300_K_per_cm3": 1.3e+21, "valence_top_at": "zone-boundary point k = (0, 0.5, 0)", "distance_to_the_next_valence_band_eV": 0.73}, "ground_state": {"method": "r²SCAN+rVV10", "program": "dft", "energy_above_hull_meV_per_atom": 134, "magnetic_order": "none"}, "notes_on_the_results": {"notes": ["Electrons, whose edge lies at the zone-boundary point k = (0, 0, 0.5): 1.70 mₑ at 10° from a, 5.26 at 13° from the normal to the ac plane and 1600 normal to the ab plane, with a harmonic mean of 3.86. Their density-of-states mass, with all bands and valleys, is 4.25 mₑ. At the edge's own wavevector, the next band lies 2.40 eV higher. Among the states within 0.1 eV of the edge, that vertical distance falls to about 2.38 eV.", "Holes, whose edge lies at the zone-boundary point k = (0, 0.5, 0): 2.51 mₑ at 2° from [110], 51 at 5° from [1−10] and 9100 normal to the ab plane, with a harmonic mean of 7.19. Their density-of-states mass, with all bands and valleys, is 13.9 mₑ. At the edge's own wavevector, the next band lies 1.07 eV lower. Among the states within 0.1 eV of the edge, that vertical distance falls to about 0.73 eV.", "The remaining notes are on the crystal's structure and ground state.", "Its volume ends 5% smaller than in the measured structure from which it began. The calculation leaves out thermal and zero-point expansion."], "on_the_method": {"known_error": "We have no test on crystals of molecules or on bands as narrow as its electrons' and holes', whose masses depend strongly on the functional, and whose real carriers often hop as small polarons."}}, "run_times": {"this_property": ["r²SCAN+rVV10 single point with band energies, 4 runs (32 atoms, 40 k-points): from 15 s (bands at 305 k-points) to 20 s (bands at 122 k-points) on 16 vCPUs (Intel Xeon), summing to 69 s.", "BoltzTraP2, band interpolation and Boltzmann transport (32 atoms, 2 bands, 387 irreducible k-points): 2 s on 4 vCPUs (Intel Xeon).", "Together these used 19 vCPU-minutes."]}}